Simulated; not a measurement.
{"material": "amorphous Ti₀.₇Al₀.₃O₁.₈₅ on 4H-SiC", "family": "amorphous insulators on GaN and silicon carbide", "design": {"channel": "4H-SiC", "host": "Ti", "guest": "Al", "share": 0.3, "nitrogen": 0}, "what": "one periodic stack of amorphous Ti₀.₇Al₀.₃O₁.₈₅ and 4H-SiC(0001), with two interfaces", "formula": "Al10Ti24C120H24O75Si120", "method": "Quenched from the melt with the learned potential PET-MAD, and partly relaxed in r²SCAN with the channel's inner planes held. The barriers use this stack's line-up, HSE06 edges for the channel, and dielectric-dependent PBE0 edges for the vibrating glass. The channel is two mirrored halves, whose backs are capped with hydrogen and face each other across a gap.", "check_against_measurements": {"summary": "Barriers for holes were compared with 18 photoemission values from three groups, mostly of simple oxides on GaN. A change of insulator within one group's values was 0.63 eV off, against 1.03 eV for predicting no change, but among the metal oxides alone it was hardly better than predicting no change. Barriers for electrons failed the same check (1.6 eV off, no better than no change), and oxynitrides, the interface's own dipole and the other properties are unchecked.", "properties": {"barrier for holes": {"bar": "missed, with an error in a change of 0.63 eV, where 0.5 was allowed and predicting no change gives 1.03", "least_change_taken_as_resolved": "0.65 eV"}}, "failed": {"barrier for electrons": "an error in a change of 1.63 eV, against a bar of 0.50 and 1.60 for predicting no change"}}, "known_limit": "Against 12 measured cases on GaN and SiC, ten of this method's conduction edges were within about 0.8 eV, as often high as low. MgO's was about 3 eV too low, and that of an oxide of Al and Ti 1.5 eV too high. So a change in the barrier for electrons between insulators was no better than predicting none.", "caveats": ["By our own rule, a cell is partly crystallised if its cations' strongest Bragg peak is over half a perfect crystal's. Glassy ones have 0.15 to 0.4 of it, and some lie between.", "The hybrid's gaps of these glasses can miss those of real films by about 2 eV either way. Silica's is 9.9 eV against a measured 8.9 (Afanas'ev and Stesmans, 2000), and MgO's barriers on GaN are 2.3 eV for holes and 0.1 for electrons, against a measured 1.2 and 2.8 (Supardan and colleagues, 2019)."], "why_null": "On GaN, this method put the conduction edge about 3 eV too low for MgO, and 1.5 eV too high for an oxide of Al and Ti, so it gives no barrier for electrons for insulators like those.", "quench_ps": 13.8, "partly_crystallised": false, "strongest_bragg_peak_of_the_cations": 0.226, "barriers_ev": {"electrons": null, "holes": 2.369}, "r2scan_gap_at_one_k_point_ev": 1.434, "largest_force_left_ev_angstrom": 0.119, "structure_from_learned_potential": {"lattice_angstrom": [[9.228, 5.328, 0.0], [-9.228, 5.328, 0.0], [0.0, 0.0, 44.82]], "sites_fractional": [["Si", 0.0038, 0.5048, 0.6132], ["Si", 0.1637, 0.8367, 0.6107], ["Si", 0.9992, 0.0034, 0.6102], ["Si", 0.1646, 0.334, 0.6104], ["Si", 0.3304, 0.6724, 0.6119], ["Si", 0.3298, 0.1679, 0.6097], ["Si", 0.4922, 0.5005, 0.6123], ["Si", 0.6624, 0.8368, 0.6131], ["Si", 0.4971, 0.0044, 0.6103], ["Si", 0.6621, 0.3357, 0.6109], ["Si", 0.831, 0.6688, 0.6126], ["Si", 0.8313, 0.1727, 0.6147], ["C", 0.1647, 0.6707, 0.5975], ["C", 0.3304, 0.0019, 0.5965], ["C", 0.1651, 0.1685, 0.5961], ["C", 0.3296, 0.5043, 0.5975], ["C", 0.4979, 0.8368, 0.5971], ["C", 0.4962, 0.3362, 0.5971], ["C", 0.6631, 0.668, 0.5992], ["C", 0.831, 0.0042, 0.5992], ["C", 0.6661, 0.1703, 0.5978], ["C", 0.8335, 0.5021, 0.5991], ["C", 0.9962, 0.8342, 0.5971], ["C", 0.9975, 0.3354, 0.5985], ["Si", 0.1663, 0.6671, 0.5554], ["Si", 0.3328, 0.0, 0.5548], ["Si", 0.1665, 0.167, 0.5546], ["Si", 0.3329, 0.5011, 0.5554], ["Si", 0.4996, 0.8336, 0.5554], ["Si", 0.4993, 0.334, 0.5551], ["Si", 0.6659, 0.6669, 0.5562], ["Si", 0.8325, 0.0011, 0.5561], ["Si", 0.6672, 0.1672, 0.5556], ["Si", 0.8337, 0.5004, 0.556], ["Si", 0.9991, 0.8331, 0.5552], ["Si", 0.999, 0.3335, 0.5559], ["C", 0.1667, 0.5, 0.5413], ["C", 0.3333, 0.8333, 0.5413], ["C", 0.1667, 1.0, 0.5413], ["C", 0.3333, 0.3333, 0.5413], ["C", 0.5, 0.6667, 0.5413], ["C", 0.5, 0.1667, 0.5413], ["C", 0.6667, 0.5, 0.5413], ["C", 0.8333, 0.8333, 0.5413], ["C", 0.6667, 1.0, 0.5413], ["C", 0.8333, 0.3333, 0.5413], ["C", 0.0, 0.6667, 0.5413], ["C", 0.0, 0.1667, 0.5413], ["Si", 0.1667, 0.5, 0.4991], ["Si", 0.3333, 0.8333, 0.4991], ["Si", 0.1667, 1.0, 0.4991], ["Si", 0.3333, 0.3333, 0.4991], ["Si", 0.5, 0.6667, 0.4991], ["Si", 0.5, 0.1667, 0.4991], ["Si", 0.6667, 0.5, 0.4991], ["Si", 0.8333, 0.8333, 0.4991], ["Si", 0.6667, 1.0, 0.4991], ["Si", 0.8333, 0.3333, 0.4991], ["Si", 0.0, 0.6667, 0.4991], ["Si", 0.0, 0.1667, 0.4991], ["C", 0.1667, 0.6667, 0.485], ["C", 0.3333, 0.0, 0.485], ["C", 0.1667, 0.1667, 0.485], ["C", 0.3333, 0.5, 0.485], ["C", 0.5, 0.8333, 0.485], ["C", 0.5, 0.3333, 0.485], ["C", 0.6667, 0.6667, 0.485], ["C", 0.8333, 0.0, 0.485], ["C", 0.6667, 0.1667, 0.485], ["C", 0.8333, 0.5, 0.485], ["C", 0.0, 0.8333, 0.485], ["C", 0.0, 0.3333, 0.485], ["Si", 0.1667, 0.6667, 0.4429], ["Si", 0.3333, 0.0, 0.4429], ["Si", 0.1667, 0.1667, 0.4429], ["Si", 0.3333, 0.5, 0.4429], ["Si", 0.5, 0.8333, 0.4429], ["Si", 0.5, 0.3333, 0.4429], ["Si", 0.6667, 0.6667, 0.4429], ["Si", 0.8333, 0.0, 0.4429], ["Si", 0.6667, 0.1667, 0.4429], ["Si", 0.8333, 0.5, 0.4429], ["Si", 0.0, 0.8333, 0.4429], ["Si", 0.0, 0.3333, 0.4429], ["C", 1.0, 0.5, 0.429], ["C", 0.1667, 0.8333, 0.429], ["C", 0.0, 0.0, 0.429], ["C", 0.1667, 0.3333, 0.429], ["C", 0.3333, 0.6667, 0.429], ["C", 0.3333, 0.1667, 0.429], ["C", 0.5, 0.5, 0.429], ["C", 0.6667, 0.8333, 0.429], ["C", 0.5, 1.0, 0.429], ["C", 0.6667, 0.3333, 0.429], ["C", 0.8333, 0.6667, 0.429], ["C", 0.8333, 0.1667, 0.429], ["Si", 1.0, 0.5, 0.3867], ["Si", 0.1667, 0.8333, 0.3867], ["Si", 0.0, 0.0, 0.3867], ["Si", 0.1667, 0.3333, 0.3867], ["Si", 0.3333, 0.6667, 0.3867], ["Si", 0.3333, 0.1667, 0.3867], ["Si", 0.5, 0.5, 0.3867], ["Si", 0.6667, 0.8333, 0.3867], ["Si", 0.5, 1.0, 0.3867], ["Si", 0.6667, 0.3333, 0.3867], ["Si", 0.8333, 0.6667, 0.3867], ["Si", 0.8333, 0.1667, 0.3867], ["C", 0.1667, 0.6667, 0.3726], ["C", 0.3333, 0.0, 0.3726], ["C", 0.1667, 0.1667, 0.3726], ["C", 0.3333, 0.5, 0.3726], ["C", 0.5, 0.8333, 0.3726], ["C", 0.5, 0.3333, 0.3726], ["C", 0.6667, 0.6667, 0.3726], ["C", 0.8333, 0.0, 0.3726], ["C", 0.6667, 0.1667, 0.3726], ["C", 0.8333, 0.5, 0.3726], ["C", 0.0, 0.8333, 0.3726], ["C", 0.0, 0.3333, 0.3726], ["H", 0.1667, 0.6667, 0.3488], ["H", 0.3333, 0.0, 0.3488], ["H", 0.1667, 0.1667, 0.3488], ["H", 0.3333, 0.5, 0.3488], ["H", 0.5, 0.8333, 0.3488], ["H", 0.5, 0.3333, 0.3488], ["H", 0.6667, 0.6667, 0.3488], ["H", 0.8333, 0.0, 0.3488], ["H", 0.6667, 0.1667, 0.3488], ["H", 0.8333, 0.5, 0.3488], ["H", 0.0, 0.8333, 0.3488], ["H", 0.0, 0.3333, 0.3488], ["Si", 0.0053, 0.5023, 0.0005], ["Si", 0.1696, 0.8363, 0.9997], ["Si", 0.9967, 0.0013, 0.9991], ["Si", 0.1672, 0.3323, 0.9997], ["Si", 0.3362, 0.6683, 0.0002], ["Si", 0.3344, 0.1649, 0.9995], ["Si", 0.505, 0.5047, 0.9994], ["Si", 0.6688, 0.8375, 0.0008], ["Si", 0.4983, 0.0004, 0.9996], ["Si", 0.6729, 0.3365, 0.9988], ["Si", 0.8308, 0.6659, 0.0013], ["Si", 0.8353, 0.1712, 0.0001], ["C", 0.1701, 0.6695, 0.0139], ["C", 0.3345, 0.0012, 0.0149], ["C", 0.1671, 0.1655, 0.0132], ["C", 0.3347, 0.4997, 0.0135], ["C", 0.5009, 0.8352, 0.014], ["C", 0.5031, 0.3353, 0.0122], ["C", 0.667, 0.6698, 0.0153], ["C", 0.8338, 0.0036, 0.0144], ["C", 0.6668, 0.1674, 0.0133], ["C", 0.837, 0.5015, 0.0143], ["C", 0.0003, 0.8353, 0.013], ["C", 0.0024, 0.3349, 0.0148], ["Si", 0.1674, 0.6672, 0.0561], ["Si", 0.3335, 0.0002, 0.0563], ["Si", 0.1666, 0.1662, 0.0557], ["Si", 0.3335, 0.4998, 0.0558], ["Si", 0.5, 0.8337, 0.0561], ["Si", 0.5007, 0.3337, 0.0554], ["Si", 0.6664, 0.6671, 0.0566], ["Si", 0.8335, 0.0007, 0.0562], ["Si", 0.6665, 0.1668, 0.0558], ["Si", 0.8339, 0.4999, 0.0562], ["Si", 0.0002, 0.8341, 0.0557], ["Si", 0.0004, 0.3335, 0.0563], ["C", 0.1667, 0.5, 0.0701], ["C", 0.3333, 0.8333, 0.0701], ["C", 0.1667, 1.0, 0.0701], ["C", 0.3333, 0.3333, 0.0701], ["C", 0.5, 0.6667, 0.0701], ["C", 0.5, 0.1667, 0.0701], ["C", 0.6667, 0.5, 0.0701], ["C", 0.8333, 0.8333, 0.0701], ["C", 0.6667, 1.0, 0.0701], ["C", 0.8333, 0.3333, 0.0701], ["C", 0.0, 0.6667, 0.0701], ["C", 0.0, 0.1667, 0.0701], ["Si", 0.1667, 0.5, 0.1124], ["Si", 0.3333, 0.8333, 0.1124], ["Si", 0.1667, 1.0, 0.1124], ["Si", 0.3333, 0.3333, 0.1124], ["Si", 0.5, 0.6667, 0.1124], ["Si", 0.5, 0.1667, 0.1124], ["Si", 0.6667, 0.5, 0.1124], ["Si", 0.8333, 0.8333, 0.1124], ["Si", 0.6667, 1.0, 0.1124], ["Si", 0.8333, 0.3333, 0.1124], ["Si", 0.0, 0.6667, 0.1124], ["Si", 0.0, 0.1667, 0.1124], ["C", 0.1667, 0.6667, 0.1264], ["C", 0.3333, 0.0, 0.1264], ["C", 0.1667, 0.1667, 0.1264], ["C", 0.3333, 0.5, 0.1264], ["C", 0.5, 0.8333, 0.1264], ["C", 0.5, 0.3333, 0.1264], ["C", 0.6667, 0.6667, 0.1264], ["C", 0.8333, 0.0, 0.1264], ["C", 0.6667, 0.1667, 0.1264], ["C", 0.8333, 0.5, 0.1264], ["C", 0.0, 0.8333, 0.1264], ["C", 0.0, 0.3333, 0.1264], ["Si", 0.1667, 0.6667, 0.1685], ["Si", 0.3333, 0.0, 0.1685], ["Si", 0.1667, 0.1667, 0.1685], ["Si", 0.3333, 0.5, 0.1685], ["Si", 0.5, 0.8333, 0.1685], ["Si", 0.5, 0.3333, 0.1685], ["Si", 0.6667, 0.6667, 0.1685], ["Si", 0.8333, 0.0, 0.1685], ["Si", 0.6667, 0.1667, 0.1685], ["Si", 0.8333, 0.5, 0.1685], ["Si", 0.0, 0.8333, 0.1685], ["Si", 0.0, 0.3333, 0.1685], ["C", 1.0, 0.5, 0.1825], ["C", 0.1667, 0.8333, 0.1825], ["C", 0.0, 0.0, 0.1825], ["C", 0.1667, 0.3333, 0.1825], ["C", 0.3333, 0.6667, 0.1825], ["C", 0.3333, 0.1667, 0.1825], ["C", 0.5, 0.5, 0.1825], ["C", 0.6667, 0.8333, 0.1825], ["C", 0.5, 1.0, 0.1825], ["C", 0.6667, 0.3333, 0.1825], ["C", 0.8333, 0.6667, 0.1825], ["C", 0.8333, 0.1667, 0.1825], ["Si", 1.0, 0.5, 0.2247], ["Si", 0.1667, 0.8333, 0.2247], ["Si", 0.0, 0.0, 0.2247], ["Si", 0.1667, 0.3333, 0.2247], ["Si", 0.3333, 0.6667, 0.2247], ["Si", 0.3333, 0.1667, 0.2247], ["Si", 0.5, 0.5, 0.2247], ["Si", 0.6667, 0.8333, 0.2247], ["Si", 0.5, 1.0, 0.2247], ["Si", 0.6667, 0.3333, 0.2247], ["Si", 0.8333, 0.6667, 0.2247], ["Si", 0.8333, 0.1667, 0.2247], ["C", 0.1667, 0.6667, 0.2388], ["C", 0.3333, 0.0, 0.2388], ["C", 0.1667, 0.1667, 0.2388], ["C", 0.3333, 0.5, 0.2388], ["C", 0.5, 0.8333, 0.2388], ["C", 0.5, 0.3333, 0.2388], ["C", 0.6667, 0.6667, 0.2388], ["C", 0.8333, 0.0, 0.2388], ["C", 0.6667, 0.1667, 0.2388], ["C", 0.8333, 0.5, 0.2388], ["C", 0.0, 0.8333, 0.2388], ["C", 0.0, 0.3333, 0.2388], ["H", 0.1667, 0.6667, 0.2627], ["H", 0.3333, 0.0, 0.2627], ["H", 0.1667, 0.1667, 0.2627], ["H", 0.3333, 0.5, 0.2627], ["H", 0.5, 0.8333, 0.2627], ["H", 0.5, 0.3333, 0.2627], ["H", 0.6667, 0.6667, 0.2627], ["H", 0.8333, 0.0, 0.2627], ["H", 0.6667, 0.1667, 0.2627], ["H", 0.8333, 0.5, 0.2627], ["H", 0.0, 0.8333, 0.2627], ["H", 0.0, 0.3333, 0.2627], ["O", 0.9766, 0.3859, 0.7043], ["Ti", 0.0235, 0.7223, 0.9018], ["O", 0.8308, 0.1887, 0.6513], ["Ti", 0.3116, 0.376, 0.6744], ["O", 0.454, 0.3237, 0.6962], ["Ti", 0.8492, 0.6868, 0.6894], ["O", 0.6543, 0.7188, 0.9193], ["O", 0.3593, 0.3847, 0.7429], ["O", 0.8479, 0.1866, 0.9634], ["O", 0.196, 0.9129, 0.9069], ["O", 0.2421, 0.001, 0.7537], ["O", 0.5933, 0.592, 0.766], ["Ti", 0.3901, 0.497, 0.7756], ["O", 0.7645, 0.2549, 0.7398], ["O", 0.3239, 0.1564, 0.647], ["O", 0.7373, 0.5396, 0.8137], ["Ti", 0.6003, 0.2031, 0.8785], ["Ti", 0.1276, 0.5514, 0.6856], ["O", 0.8589, 0.5265, 0.9174], ["O", 0.2651, 0.4974, 0.6929], ["O", 0.3468, 0.6642, 0.9633], ["O", 0.8472, 0.0676, 0.706], ["O", 0.9726, 0.0091, 0.9627], ["O", 0.3691, 0.4247, 0.8567], ["O", 0.1763, 0.1712, 0.6958], ["O", 0.3875, 0.667, 0.7704], ["O", 0.9589, 0.6786, 0.8652], ["O", 0.4866, 0.9771, 0.7555], ["Al", 0.5012, 0.6649, 0.9438], ["O", 0.0071, 0.4885, 0.7648], ["O", 0.4634, 0.4834, 0.6485], ["O", 0.5955, 0.2269, 0.7973], ["O", 0.6682, 0.6063, 0.7058], ["O", 0.0741, 0.1018, 0.7478], ["Al", 0.9952, 0.187, 0.9426], ["O", 0.6373, 0.3251, 0.6471], ["O", 0.9113, 0.0509, 0.913], ["O", 0.5188, 0.5263, 0.9631], ["O", 0.4807, 0.9954, 0.9631], ["O", 0.1967, 0.7174, 0.7103], ["Al", 0.8573, 0.5347, 0.8413], ["Ti", 0.7382, 0.0606, 0.8267], ["O", 0.8358, 0.6733, 0.6491], ["O", 0.4238, 0.1929, 0.8523], ["O", 0.6284, 0.9119, 0.8022], ["O", 0.0331, 0.5208, 0.6493], ["Ti", 0.5754, 0.4602, 0.7326], ["O", 0.9846, 0.4967, 0.8263], ["Ti", 0.8151, 0.2052, 0.6931], ["Ti", 0.3879, 0.4113, 0.8956], ["Ti", 0.9884, 0.0816, 0.8728], ["O", 0.1845, 0.8481, 0.9636], ["O", 0.6991, 0.3463, 0.9626], ["Ti", 0.5037, 0.1968, 0.6728], ["O", 0.3315, 0.1456, 0.963], ["O", 0.1459, 0.6396, 0.9116], ["O", 0.1605, 0.1174, 0.8067], ["Al", 0.8241, 0.8806, 0.9349], ["O", 0.0843, 0.2532, 0.8529], ["O", 0.6988, 0.3761, 0.8553], ["O", 0.4743, 0.8697, 0.7008], ["O", 0.0184, 0.5012, 0.9641], ["Al", 0.9988, 0.0553, 0.7117], ["O", 0.0968, 0.0011, 0.8634], ["O", 0.5633, 0.4389, 0.9066], ["O", 0.7336, 0.2363, 0.907], ["O", 0.2469, 0.2161, 0.9014], ["Ti", 0.3033, 0.1714, 0.73], ["O", 0.49, 0.0038, 0.6471], ["Ti", 0.0865, 0.9875, 0.7765], ["O", 0.3348, 0.694, 0.6484], ["O", 0.1698, 0.3232, 0.6466], ["Ti", 0.8407, 0.3581, 0.9354], ["Al", 0.8837, 0.4463, 0.7353], ["O", 0.0219, 0.0107, 0.6464], ["Ti", 0.7199, 0.5836, 0.9291], ["O", 0.4436, 0.1082, 0.906], ["Al", 0.6007, 0.177, 0.7592], ["Ti", 0.345, 0.8913, 0.7203], ["Ti", 0.5605, 0.333, 0.8221], ["Al", 0.5044, 0.8464, 0.775], ["O", 0.6221, 0.0833, 0.8542], ["O", 0.8663, 0.2135, 0.8045], ["O", 0.4936, 0.2467, 0.7443], ["Ti", 0.2344, 0.2973, 0.827], ["O", 0.7527, 0.4972, 0.7517], ["O", 0.623, 0.1668, 0.6941], ["O", 0.429, 0.3813, 0.8041], ["O", 0.9131, 0.5779, 0.7047], ["O", 0.1546, 0.3207, 0.9633], ["Al", 0.7716, 0.6299, 0.7791], ["Ti", 0.1519, 0.9931, 0.6691], ["O", 0.9895, 0.8896, 0.699], ["O", 0.9223, 0.8069, 0.7787], ["Ti", 0.1708, 0.5211, 0.9335], ["O", 0.6436, 0.842, 0.6491], ["O", 0.323, 0.0349, 0.6988], ["Ti", 0.3358, 0.0019, 0.9416], ["O", 0.1616, 0.8544, 0.6476], ["O", 0.6656, 0.8373, 0.964], ["O", 0.829, 0.9926, 0.8504], ["O", 0.9002, 0.7797, 0.9176], ["Al", 0.4929, 0.8473, 0.663], ["O", 0.8093, 0.6569, 0.9658], ["Ti", 0.0132, 0.402, 0.7978], ["O", 0.0163, 0.3449, 0.9205], ["O", 0.3534, 0.5418, 0.9173], ["O", 0.2044, 0.4107, 0.7996], ["Ti", 0.2746, 0.082, 0.8818]]}, "structure_after_r2scan": {"lattice_angstrom": [[9.228, 5.328, 0.0], [-9.228, 5.328, 0.0], [0.0, 0.0, 44.82]], "sites_fractional": [["Si", 0.0047, 0.502, 0.6129], ["Si", 0.1644, 0.834, 0.6102], ["Si", 0.0, 0.0006, 0.6101], ["Si", 0.1654, 0.3313, 0.6106], ["Si", 0.3307, 0.6692, 0.6117], ["Si", 0.3305, 0.1654, 0.6095], ["Si", 0.4937, 0.4979, 0.6121], ["Si", 0.6634, 0.8343, 0.6128], ["Si", 0.4975, 0.0017, 0.61], ["Si", 0.6627, 0.3327, 0.6108], ["Si", 0.8321, 0.6661, 0.6125], ["Si", 0.8324, 0.1696, 0.6142], ["C", 0.1654, 0.6682, 0.5974], ["C", 0.3312, 1.0, 0.5964], ["C", 0.1656, 0.1664, 0.5961], ["C", 0.3304, 0.5017, 0.5976], ["C", 0.4983, 0.8343, 0.5971], ["C", 0.4972, 0.334, 0.597], ["C", 0.6642, 0.666, 0.5992], ["C", 0.8319, 0.0016, 0.5991], ["C", 0.6666, 0.1676, 0.5977], ["C", 0.834, 0.4995, 0.5991], ["C", 0.9967, 0.8318, 0.5971], ["C", 0.9986, 0.3331, 0.5985], ["Si", 0.1664, 0.6668, 0.5553], ["Si", 0.3329, 0.9998, 0.5547], ["Si", 0.1666, 0.1667, 0.5546], ["Si", 0.3329, 0.5006, 0.5554], ["Si", 0.4996, 0.8332, 0.5553], ["Si", 0.4993, 0.3335, 0.5551], ["Si", 0.6661, 0.6664, 0.5561], ["Si", 0.8328, 0.0005, 0.556], ["Si", 0.6672, 0.1667, 0.5555], ["Si", 0.8338, 0.4999, 0.556], ["Si", 0.9991, 0.8326, 0.5551], ["Si", 0.9993, 0.3331, 0.5559], ["C", 0.1667, 0.5, 0.5413], ["C", 0.3333, 0.8333, 0.5413], ["C", 0.1667, 1.0, 0.5413], ["C", 0.3333, 0.3333, 0.5413], ["C", 0.5, 0.6667, 0.5413], ["C", 0.5, 0.1667, 0.5413], ["C", 0.6667, 0.5, 0.5413], ["C", 0.8333, 0.8333, 0.5413], ["C", 0.6667, 1.0, 0.5413], ["C", 0.8333, 0.3333, 0.5413], ["C", 0.0, 0.6667, 0.5413], ["C", 0.0, 0.1667, 0.5413], ["Si", 0.1667, 0.5, 0.4991], ["Si", 0.3333, 0.8333, 0.4991], ["Si", 0.1667, 1.0, 0.4991], ["Si", 0.3333, 0.3333, 0.4991], ["Si", 0.5, 0.6667, 0.4991], ["Si", 0.5, 0.1667, 0.4991], ["Si", 0.6667, 0.5, 0.4991], ["Si", 0.8333, 0.8333, 0.4991], ["Si", 0.6667, 1.0, 0.4991], ["Si", 0.8333, 0.3333, 0.4991], ["Si", 0.0, 0.6667, 0.4991], ["Si", 0.0, 0.1667, 0.4991], ["C", 0.1667, 0.6667, 0.485], ["C", 0.3333, 0.0, 0.485], ["C", 0.1667, 0.1667, 0.485], ["C", 0.3333, 0.5, 0.485], ["C", 0.5, 0.8333, 0.485], ["C", 0.5, 0.3333, 0.485], ["C", 0.6667, 0.6667, 0.485], ["C", 0.8333, 0.0, 0.485], ["C", 0.6667, 0.1667, 0.485], ["C", 0.8333, 0.5, 0.485], ["C", 0.0, 0.8333, 0.485], ["C", 0.0, 0.3333, 0.485], ["Si", 0.1667, 0.6667, 0.4429], ["Si", 0.3333, 0.0, 0.4429], ["Si", 0.1667, 0.1667, 0.4429], ["Si", 0.3333, 0.5, 0.4429], ["Si", 0.5, 0.8333, 0.4429], ["Si", 0.5, 0.3333, 0.4429], ["Si", 0.6667, 0.6667, 0.4429], ["Si", 0.8333, 0.0, 0.4429], ["Si", 0.6667, 0.1667, 0.4429], ["Si", 0.8333, 0.5, 0.4429], ["Si", 0.0, 0.8333, 0.4429], ["Si", 0.0, 0.3333, 0.4429], ["C", 1.0, 0.5, 0.429], ["C", 0.1667, 0.8333, 0.429], ["C", 0.0, 0.0, 0.429], ["C", 0.1667, 0.3333, 0.429], ["C", 0.3333, 0.6667, 0.429], ["C", 0.3333, 0.1667, 0.429], ["C", 0.5, 0.5, 0.429], ["C", 0.6667, 0.8333, 0.429], ["C", 0.5, 1.0, 0.429], ["C", 0.6667, 0.3333, 0.429], ["C", 0.8333, 0.6667, 0.429], ["C", 0.8333, 0.1667, 0.429], ["Si", 1.0, 0.5, 0.3867], ["Si", 0.1667, 0.8333, 0.3867], ["Si", 0.0, 0.0, 0.3867], ["Si", 0.1667, 0.3333, 0.3867], ["Si", 0.3333, 0.6667, 0.3867], ["Si", 0.3333, 0.1667, 0.3867], ["Si", 0.5, 0.5, 0.3867], ["Si", 0.6667, 0.8333, 0.3867], ["Si", 0.5, 1.0, 0.3867], ["Si", 0.6667, 0.3333, 0.3867], ["Si", 0.8333, 0.6667, 0.3867], ["Si", 0.8333, 0.1667, 0.3867], ["C", 0.1667, 0.6667, 0.3726], ["C", 0.3333, 0.0, 0.3726], ["C", 0.1667, 0.1667, 0.3726], ["C", 0.3333, 0.5, 0.3726], ["C", 0.5, 0.8333, 0.3726], ["C", 0.5, 0.3333, 0.3726], ["C", 0.6667, 0.6667, 0.3726], ["C", 0.8333, 0.0, 0.3726], ["C", 0.6667, 0.1667, 0.3726], ["C", 0.8333, 0.5, 0.3726], ["C", 0.0, 0.8333, 0.3726], ["C", 0.0, 0.3333, 0.3726], ["H", 0.1667, 0.6667, 0.3488], ["H", 0.3333, 0.0, 0.3488], ["H", 0.1667, 0.1667, 0.3488], ["H", 0.3333, 0.5, 0.3488], ["H", 0.5, 0.8333, 0.3488], ["H", 0.5, 0.3333, 0.3488], ["H", 0.6667, 0.6667, 0.3488], ["H", 0.8333, 0.0, 0.3488], ["H", 0.6667, 0.1667, 0.3488], ["H", 0.8333, 0.5, 0.3488], ["H", 0.0, 0.8333, 0.3488], ["H", 0.0, 0.3333, 0.3488], ["Si", 0.0052, 0.4999, 0.0005], ["Si", 0.1691, 0.8338, 0.9999], ["Si", 0.997, 0.9989, 0.9995], ["Si", 0.1671, 0.3299, 0.9998], ["Si", 0.3365, 0.6654, 0.0001], ["Si", 0.3342, 0.1627, 0.9995], ["Si", 0.5047, 0.5016, 0.9995], ["Si", 0.6684, 0.8347, 0.0006], ["Si", 0.4985, 0.9979, 0.9998], ["Si", 0.6729, 0.3346, 0.999], ["Si", 0.8312, 0.6648, 0.0012], ["Si", 0.8353, 0.1685, 0.0002], ["C", 0.1702, 0.6673, 0.0136], ["C", 0.3344, 0.9992, 0.0149], ["C", 0.1672, 0.1636, 0.0132], ["C", 0.3346, 0.4974, 0.0134], ["C", 0.5009, 0.8329, 0.0138], ["C", 0.5029, 0.3328, 0.0121], ["C", 0.667, 0.6676, 0.0151], ["C", 0.8335, 0.0011, 0.0142], ["C", 0.667, 0.1656, 0.0131], ["C", 0.8371, 0.5003, 0.0139], ["C", 0.0004, 0.8333, 0.013], ["C", 0.0022, 0.3328, 0.0147], ["Si", 0.1675, 0.6668, 0.056], ["Si", 0.3334, 0.9998, 0.0563], ["Si", 0.1666, 0.1658, 0.0557], ["Si", 0.3334, 0.4993, 0.0558], ["Si", 0.4999, 0.8332, 0.0561], ["Si", 0.5006, 0.3331, 0.0554], ["Si", 0.6664, 0.6668, 0.0565], ["Si", 0.8332, 0.0002, 0.0562], ["Si", 0.6665, 0.1665, 0.0558], ["Si", 0.8339, 0.4998, 0.0561], ["Si", 0.0002, 0.8337, 0.0558], ["Si", 0.0003, 0.3331, 0.0563], ["C", 0.1667, 0.5, 0.0701], ["C", 0.3333, 0.8333, 0.0701], ["C", 0.1667, 1.0, 0.0701], ["C", 0.3333, 0.3333, 0.0701], ["C", 0.5, 0.6667, 0.0701], ["C", 0.5, 0.1667, 0.0701], ["C", 0.6667, 0.5, 0.0701], ["C", 0.8333, 0.8333, 0.0701], ["C", 0.6667, 1.0, 0.0701], ["C", 0.8333, 0.3333, 0.0701], ["C", 0.0, 0.6667, 0.0701], ["C", 0.0, 0.1667, 0.0701], ["Si", 0.1667, 0.5, 0.1124], ["Si", 0.3333, 0.8333, 0.1124], ["Si", 0.1667, 1.0, 0.1124], ["Si", 0.3333, 0.3333, 0.1124], ["Si", 0.5, 0.6667, 0.1124], ["Si", 0.5, 0.1667, 0.1124], ["Si", 0.6667, 0.5, 0.1124], ["Si", 0.8333, 0.8333, 0.1124], ["Si", 0.6667, 1.0, 0.1124], ["Si", 0.8333, 0.3333, 0.1124], ["Si", 0.0, 0.6667, 0.1124], ["Si", 0.0, 0.1667, 0.1124], ["C", 0.1667, 0.6667, 0.1264], ["C", 0.3333, 0.0, 0.1264], ["C", 0.1667, 0.1667, 0.1264], ["C", 0.3333, 0.5, 0.1264], ["C", 0.5, 0.8333, 0.1264], ["C", 0.5, 0.3333, 0.1264], ["C", 0.6667, 0.6667, 0.1264], ["C", 0.8333, 0.0, 0.1264], ["C", 0.6667, 0.1667, 0.1264], ["C", 0.8333, 0.5, 0.1264], ["C", 0.0, 0.8333, 0.1264], ["C", 0.0, 0.3333, 0.1264], ["Si", 0.1667, 0.6667, 0.1685], ["Si", 0.3333, 0.0, 0.1685], ["Si", 0.1667, 0.1667, 0.1685], ["Si", 0.3333, 0.5, 0.1685], ["Si", 0.5, 0.8333, 0.1685], ["Si", 0.5, 0.3333, 0.1685], ["Si", 0.6667, 0.6667, 0.1685], ["Si", 0.8333, 0.0, 0.1685], ["Si", 0.6667, 0.1667, 0.1685], ["Si", 0.8333, 0.5, 0.1685], ["Si", 0.0, 0.8333, 0.1685], ["Si", 0.0, 0.3333, 0.1685], ["C", 1.0, 0.5, 0.1825], ["C", 0.1667, 0.8333, 0.1825], ["C", 0.0, 0.0, 0.1825], ["C", 0.1667, 0.3333, 0.1825], ["C", 0.3333, 0.6667, 0.1825], ["C", 0.3333, 0.1667, 0.1825], ["C", 0.5, 0.5, 0.1825], ["C", 0.6667, 0.8333, 0.1825], ["C", 0.5, 1.0, 0.1825], ["C", 0.6667, 0.3333, 0.1825], ["C", 0.8333, 0.6667, 0.1825], ["C", 0.8333, 0.1667, 0.1825], ["Si", 1.0, 0.5, 0.2247], ["Si", 0.1667, 0.8333, 0.2247], ["Si", 0.0, 0.0, 0.2247], ["Si", 0.1667, 0.3333, 0.2247], ["Si", 0.3333, 0.6667, 0.2247], ["Si", 0.3333, 0.1667, 0.2247], ["Si", 0.5, 0.5, 0.2247], ["Si", 0.6667, 0.8333, 0.2247], ["Si", 0.5, 1.0, 0.2247], ["Si", 0.6667, 0.3333, 0.2247], ["Si", 0.8333, 0.6667, 0.2247], ["Si", 0.8333, 0.1667, 0.2247], ["C", 0.1667, 0.6667, 0.2388], ["C", 0.3333, 0.0, 0.2388], ["C", 0.1667, 0.1667, 0.2388], ["C", 0.3333, 0.5, 0.2388], ["C", 0.5, 0.8333, 0.2388], ["C", 0.5, 0.3333, 0.2388], ["C", 0.6667, 0.6667, 0.2388], ["C", 0.8333, 0.0, 0.2388], ["C", 0.6667, 0.1667, 0.2388], ["C", 0.8333, 0.5, 0.2388], ["C", 0.0, 0.8333, 0.2388], ["C", 0.0, 0.3333, 0.2388], ["H", 0.1667, 0.6667, 0.2627], ["H", 0.3333, 0.0, 0.2627], ["H", 0.1667, 0.1667, 0.2627], ["H", 0.3333, 0.5, 0.2627], ["H", 0.5, 0.8333, 0.2627], ["H", 0.5, 0.3333, 0.2627], ["H", 0.6667, 0.6667, 0.2627], ["H", 0.8333, 0.0, 0.2627], ["H", 0.6667, 0.1667, 0.2627], ["H", 0.8333, 0.5, 0.2627], ["H", 0.0, 0.8333, 0.2627], ["H", 0.0, 0.3333, 0.2627], ["O", 0.9847, 0.3758, 0.7033], ["Ti", 0.0279, 0.7115, 0.9019], ["O", 0.8338, 0.1824, 0.6509], ["Ti", 0.3174, 0.3665, 0.6739], ["O", 0.4559, 0.3101, 0.6963], ["Ti", 0.8548, 0.6754, 0.6894], ["O", 0.6575, 0.7106, 0.9192], ["O", 0.3646, 0.3667, 0.7435], ["O", 0.8489, 0.1824, 0.9633], ["O", 0.2008, 0.9032, 0.9073], ["O", 0.2507, 0.9846, 0.7523], ["O", 0.602, 0.5729, 0.7663], ["Ti", 0.3977, 0.4789, 0.7764], ["O", 0.7712, 0.2396, 0.7387], ["O", 0.3244, 0.1531, 0.6469], ["O", 0.7484, 0.5199, 0.8136], ["Ti", 0.6079, 0.184, 0.8788], ["Ti", 0.1375, 0.5417, 0.6842], ["O", 0.8629, 0.5196, 0.9179], ["O", 0.2754, 0.4892, 0.6931], ["O", 0.3476, 0.6573, 0.963], ["O", 0.8531, 0.0557, 0.7058], ["O", 0.974, 0.0042, 0.9626], ["O", 0.3718, 0.4057, 0.857], ["O", 0.1796, 0.1604, 0.6965], ["O", 0.3957, 0.6493, 0.7705], ["O", 0.9689, 0.6633, 0.8648], ["O", 0.492, 0.9611, 0.7552], ["Al", 0.504, 0.6587, 0.944], ["O", 0.0139, 0.4667, 0.7648], ["O", 0.4669, 0.4781, 0.6483], ["O", 0.6044, 0.2085, 0.7968], ["O", 0.6748, 0.5911, 0.7061], ["O", 0.0821, 0.0855, 0.7485], ["Al", 0.9954, 0.179, 0.9427], ["O", 0.6377, 0.3183, 0.6469], ["O", 0.9146, 0.0418, 0.9127], ["O", 0.5193, 0.5199, 0.9631], ["O", 0.4818, 0.9909, 0.9632], ["O", 0.2003, 0.7051, 0.7092], ["Al", 0.8658, 0.5152, 0.8419], ["Ti", 0.7449, 0.0412, 0.8264], ["O", 0.8387, 0.6678, 0.649], ["O", 0.4318, 0.1756, 0.8516], ["O", 0.6349, 0.8961, 0.8012], ["O", 0.0356, 0.5157, 0.649], ["Ti", 0.5833, 0.4443, 0.7329], ["O", 0.9912, 0.4739, 0.8268], ["Ti", 0.8218, 0.1945, 0.6927], ["Ti", 0.393, 0.4009, 0.8964], ["Ti", 0.9896, 0.0607, 0.8726], ["O", 0.1828, 0.8432, 0.9636], ["O", 0.7004, 0.3442, 0.9625], ["Ti", 0.5077, 0.1848, 0.6722], ["O", 0.3314, 0.1421, 0.9628], ["O", 0.151, 0.6313, 0.9121], ["O", 0.1727, 0.0961, 0.8065], ["Al", 0.8277, 0.8712, 0.9354], ["O", 0.0869, 0.2308, 0.8521], ["O", 0.7064, 0.3576, 0.8556], ["O", 0.4779, 0.864, 0.7005], ["O", 0.0179, 0.4949, 0.9639], ["Al", 0.003, 0.0423, 0.7128], ["O", 0.1032, 0.9861, 0.8638], ["O", 0.5691, 0.4302, 0.9064], ["O", 0.7397, 0.2269, 0.9075], ["O", 0.2576, 0.2053, 0.9018], ["Ti", 0.3094, 0.1594, 0.7297], ["O", 0.4895, 0.999, 0.647], ["Ti", 0.0966, 0.968, 0.7763], ["O", 0.3352, 0.6881, 0.6484], ["O", 0.1726, 0.32, 0.6468], ["Ti", 0.8437, 0.3514, 0.9367], ["Al", 0.893, 0.431, 0.7349], ["O", 0.0237, 0.0051, 0.6464], ["Ti", 0.7237, 0.5768, 0.9292], ["O", 0.4488, 0.0912, 0.9054], ["Al", 0.608, 0.1607, 0.7586], ["Ti", 0.3454, 0.8799, 0.7202], ["Ti", 0.5698, 0.3142, 0.8222], ["Al", 0.5079, 0.8296, 0.7747], ["O", 0.6328, 0.065, 0.8543], ["O", 0.875, 0.1922, 0.8036], ["O", 0.5015, 0.2314, 0.7435], ["Ti", 0.2416, 0.2759, 0.8277], ["O", 0.7613, 0.4804, 0.7514], ["O", 0.6304, 0.1593, 0.6931], ["O", 0.439, 0.3646, 0.8044], ["O", 0.9177, 0.5659, 0.7046], ["O", 0.1547, 0.3173, 0.9632], ["Al", 0.7805, 0.6107, 0.7794], ["Ti", 0.1533, 0.9861, 0.6687], ["O", 0.995, 0.8787, 0.699], ["O", 0.9329, 0.7874, 0.7779], ["Ti", 0.1738, 0.5117, 0.9344], ["O", 0.6438, 0.8384, 0.6487], ["O", 0.3266, 0.0234, 0.6979], ["Ti", 0.3352, 0.9953, 0.9426], ["O", 0.1644, 0.8494, 0.6472], ["O", 0.6659, 0.8318, 0.9636], ["O", 0.8362, 0.9694, 0.8486], ["O", 0.9037, 0.7731, 0.916], ["Al", 0.4937, 0.8424, 0.6626], ["O", 0.8133, 0.6608, 0.9653], ["Ti", 0.0209, 0.3809, 0.7981], ["O", 0.0188, 0.3372, 0.9203], ["O", 0.3561, 0.5323, 0.9171], ["O", 0.2117, 0.3887, 0.7997], ["Ti", 0.2831, 0.0707, 0.882]]}, "definitions": "The barrier for holes is the channel's valence edge less the insulator's, and that for electrons is the insulator's conduction edge less the channel's. By our own rule, the glass's valence edge passes over one filled level for every 20 anions, which in oxides usually puts it 0.2 to 0.7 eV under the highest, and with nitrogen can put it further. Its conduction edge passes over up to as many empty levels that are spread over fewer than ten atoms.", "run_times": ["r²SCAN and HSE06 on the channel's crystal (8 atoms): 8 s on 16 vCPUs (Intel Xeon).", "melt, quench and vibrations of the glass with PET-MAD, 6 runs (114 atoms): 1,011 to 3,259 s each on 4 vCPUs (AMD EPYC, Intel Xeon).", "r²SCAN relaxation of the glass in the DFT code, 6 runs (114 atoms): 155 to 1,145 s each on 16 vCPUs (AMD EPYC, Intel Xeon).", "levels of the glass in the DFT code, once with HSE06 and twice with dielectric-dependent PBE0, 6 runs (114 atoms): 428 to 789 s each on 16 vCPUs (AMD EPYC, Intel Xeon).", "melt and quench of the insulator on the channel with PET-MAD, 10 runs (277 atoms): 610 to 2,053 s each on 16 vCPUs (AMD EPYC, Intel Xeon).", "r²SCAN relaxation of the stack in the DFT code, 10 runs (373 atoms): 211 to 459 s each on 16 vCPUs (AMD EPYC, Intel Xeon)."]}